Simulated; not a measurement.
{"series": "The I1 stacking fault on (0 0 0 1) in wurtzite GaN, by biaxial strain", "what_changes": "the biaxial strain", "about": "These values are gathered from the members' own records, and the series may have further members that aren't given here. A pair of members is compared in the methods that have both. The methods disagree on it if two put it in opposite orders, each by more than any stated margin, and it's otherwise too close to tell if one is within that margin. Signs are counted likewise. A percentage is null where the mean size is within the margin. Agreement between methods doesn't show that they're right.", "quantities": [{"quantity": "the fault's energy, in mJ/m²", "methods_and_checks": [{"for": ["−2% of biaxial strain", "+2% of biaxial strain"], "about": "r²SCAN relaxed a member in the DFT code, with plane waves and PAW, and any other functional is a single point on that structure, scaled to its own volume but for HSE06 and TASK. The strain lies in the fault's plane, and the crystal is free along the normal. Against measured intrinsic, I2 and single Shockley faults in 20 semiconductors, the median error was 10% (6 mJ/m²) in r²SCAN, 11% in HSE06, 18% in PBEsol and 29% in LDA. r²SCAN missed by a factor of 1.7 to 4.6 in ZnO, where it was low, and in GaN, InN, BeO, ZnS and ZnSe, where it was high. Other stackings' energies weren't checked. The effect of strain or of carriers hasn't been checked against measurements."}, {"for": ["none"], "about": "r²SCAN relaxed a member in the DFT code, with plane waves and PAW, and any other functional is a single point on that structure, scaled to its own volume but for HSE06 and TASK. Against measured intrinsic, I2 and single Shockley faults in 20 semiconductors, the median error was 10% (6 mJ/m²) in r²SCAN, 11% in HSE06, 18% in PBEsol and 29% in LDA. r²SCAN missed by a factor of 1.7 to 4.6 in ZnO, where it was low, and in GaN, InN, BeO, ZnS and ZnSe, where it was high. Other stackings' energies weren't checked."}], "members": [{"member": "−2% of biaxial strain", "r2SCAN": 22.2, "HSE06": 29.4, "PBEsol": 18.6, "LDA": 17.8}, {"member": "none", "r2SCAN": 25.1, "HSE06": 34.5, "PBEsol": 20.4, "LDA": 18.8}, {"member": "+2% of biaxial strain", "r2SCAN": 30.2, "HSE06": 41.8, "PBEsol": 24.7, "LDA": 22.6}], "agreement": {"margin": 2.0, "all methods": {"on_each_member's_sign": {"agree": 3, "disagree": 0}, "on_each_pair's_order": {"agree": 2, "disagree": 0, "too_close_to_tell": 1}}, "HSE06 against r2SCAN": {"on_each_member's_sign": {"agree": 3, "disagree": 0}, "on_each_pair's_order": {"agree": 3, "disagree": 0}, "mean_difference": 9.4, "mean_absolute_difference_as_percent_of_the_mean_size": 36.4, "mean_absolute_difference_in_changes_between_members_as_percent_of_their_mean_size": 55.0}, "PBEsol against r2SCAN": {"on_each_member's_sign": {"agree": 3, "disagree": 0}, "on_each_pair's_order": {"agree": 2, "disagree": 0, "too_close_to_tell": 1}, "mean_difference": -4.6, "mean_absolute_difference_as_percent_of_the_mean_size": 17.8, "mean_absolute_difference_in_changes_between_members_as_percent_of_their_mean_size": 23.8}, "LDA against r2SCAN": {"on_each_member's_sign": {"agree": 3, "disagree": 0}, "on_each_pair's_order": {"agree": 2, "disagree": 0, "too_close_to_tell": 1}, "mean_difference": -6.1, "mean_absolute_difference_as_percent_of_the_mean_size": 23.6, "mean_absolute_difference_in_changes_between_members_as_percent_of_their_mean_size": 40.0}}}, {"quantity": "the narrowing of the gap in the repeated cell, in eV", "methods_and_checks": [{"for": ["−2% of biaxial strain", "+2% of biaxial strain"], "about": "Repeating the fault confines an edge that it doesn't bind, which lessens a narrowing or makes it negative. A lone fault has no such part. r²SCAN relaxed a member in the DFT code, with plane waves and PAW, and any other functional is a single point on that structure, scaled to its own volume but for HSE06 and TASK. Against 12 measured falls of an exciton's energy at stacking faults, HSE06's narrowing had a median error of 23% (0.03 eV). It was within 15% for six of seven faults in 4H-SiC and 78% too large for the (4,1) fault, and 31 to 52% too small in GaN, ZnO and GaAs. Other boundaries' levels weren't checked. Cells half as long again moved five narrowings by 0.02 eV (14%) on average, and more than doubled 3C-SiC's, which is polar. The effect of strain or of carriers hasn't been checked against measurements."}, {"for": ["none"], "about": "Repeating the fault confines an edge that it doesn't bind, which lessens a narrowing or makes it negative. A lone fault has no such part. r²SCAN relaxed a member in the DFT code, with plane waves and PAW, and any other functional is a single point on that structure, scaled to its own volume but for HSE06 and TASK. Against 12 measured falls of an exciton's energy at stacking faults, HSE06's narrowing had a median error of 23% (0.03 eV). It was within 15% for six of seven faults in 4H-SiC and 78% too large for the (4,1) fault, and 31 to 52% too small in GaN, ZnO and GaAs. Other boundaries' levels weren't checked. Cells half as long again moved five narrowings by 0.02 eV (14%) on average, and more than doubled 3C-SiC's, which is polar."}], "members": [{"member": "−2% of biaxial strain", "HSE06": 0.018, "r2SCAN": 0.017, "TASK": 0.022}, {"member": "none", "HSE06": 0.028, "r2SCAN": 0.026, "TASK": 0.033}, {"member": "+2% of biaxial strain", "HSE06": 0.026, "r2SCAN": 0.024, "TASK": 0.03}], "agreement": {"margin": 0.01, "all methods": {"on_each_member's_sign": {"agree": 3, "disagree": 0}, "on_each_pair's_order": {"agree": 0, "disagree": 0, "too_close_to_tell": 3}}, "r2SCAN against HSE06": {"on_each_member's_sign": {"agree": 3, "disagree": 0}, "on_each_pair's_order": {"agree": 0, "disagree": 0, "too_close_to_tell": 3}, "mean_difference": -0.00167, "mean_absolute_difference_as_percent_of_the_mean_size": 6.9, "mean_absolute_difference_in_changes_between_members_as_percent_of_their_mean_size": null}, "TASK against HSE06": {"on_each_member's_sign": {"agree": 3, "disagree": 0}, "on_each_pair's_order": {"agree": 0, "disagree": 0, "too_close_to_tell": 3}, "mean_difference": 0.00433, "mean_absolute_difference_as_percent_of_the_mean_size": 18.1, "mean_absolute_difference_in_changes_between_members_as_percent_of_their_mean_size": null}}}]}